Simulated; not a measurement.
{"formula": "Ba3Pd3Ga", "space_group": "C2/m", "property": "Bader charges", "method": {"name": "r²SCAN, with Bader's analysis of the density", "program": "our DFT code", "known_error": "In our tests on over 100 crystals, our DFT code's and VASP's mean charges of an element differed by 0.01 e in the median, and by about 0.3 e at most, in perchlorates, where our DFT code's match a calculation with all the electrons."}, "notes": ["Sites are numbered by element in the order of the structure's list, and are given only where an element's atoms differ by 0.05 e or more.", "A Bader charge is not an oxidation state: in a salt it's usually smaller, and in an alloy it also counts how the atoms share the space.", "Our own script averages the atoms' charges, and gives any maximum of the density on a bond between two like atoms of a non-metal or metalloid to those atoms.", "Electrons between the atoms, as in an electride, count as an atom's unless the density has a maximum there."], "structure": {"cell": {"a": 12.134, "b": 4.503, "c": 16.083, "beta": 110.53}, "sites": [["Ba", "4i", 0.0258, 0, 0.3861], ["Ba", "4i", 0.0982, 0, 0.9238], ["Ba", "4i", 0.2411, 0, 0.2242], ["Pd", "4i", 0.2983, 0, 0.4619], ["Pd", "4i", 0.3947, 0, 0.9239], ["Pd", "4i", 0.437, 0, 0.7579], ["Ga", "4i", 0.2596, 0, 0.6094]], "relaxed_in": "r²SCAN", "starting_structure": "a calculated one from the Alexandria database"}, "values": {"mean_charges_e": {"Ba": 1.15, "Pd": -1.14, "Ga": -0.05}, "charges_of_unlike_sites_e": {"Ba1": 1.19, "Ba2": 1.13, "Ba3": 1.13, "Pd1": -0.95, "Pd2": -1.23, "Pd3": -1.23}, "mean_basin_volumes_Å3": {"Ba": 30.2, "Pd": 31.5, "Ga": 20.5}}, "ground_state": {"method": "r²SCAN", "program": "our DFT code", "energy_above_hull_meV_per_atom": 20, "magnetic_order": "none"}, "run_times": {"this_property": ["Our DFT code, r²SCAN single point with Bader charges (14 atoms, 225 k-points): 36 s on 16 vCPUs (AMD EPYC)."]}}